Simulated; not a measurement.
{"formula": "Tl2Cu5Cm3S8", "space_group": "Cm", "property": "relaxed structure and formation energy", "method": {"name": "r²SCAN", "program": "dft", "known_error": "On compounds of Pa to Cm in our tests, with or without rVV10, it missed over 50 measured formation enthalpies by 0.07 to 0.08 eV per atom and 147 volumes by 2.2% on average."}, "notes": ["DFT took every step of the relaxation. No distortion of lower symmetry was looked for, except any that an order of spins or orbitals brings, so the crystal may be unstable against one.", "The values with spin–orbit coupling rest on a further run, with no atom moved and the spins started along c. All the others leave it out. With Pa to Cm we haven't tested the coupling's effect on the formation energy against measurement, and it can differ much between functionals and between programs.", "The hull is built from a list of measured and predicted phases of these elements, in the same method. Most of those were relaxed by a learned potential and then loosely by DFT, which in a few left the potential's cell as it was.", "In our tests the cohesive energies of 22 transition metals missed by 0.4 eV per atom on average, and a compound carries its elements' errors in proportion.", "In our tests the cohesive energies of Th to Cm missed by up to 1 eV per atom.", "Without spin–orbit coupling, which lowers free atoms of Tl, Pb, Bi and Po, the cohesive energy is too high.", "The density takes Cm's mass number as 247.", "A label such as Tl1 counts that element's sites, in the structure's order.", "Our list of phases has no other structure of this formula, so none was compared.", "Nearly all the compounds of Cm from which the hull is built are copies of like elements' compounds, so a missing competing phase is likelier than usual.", "Curium has no stable isotope, so this crystal is radioactive.", "Its gap is called direct or indirect in the zone of the magnetic cell, which is twice as large as the crystal's primitive cell and folds its bands.", "The gap in r²SCAN is typically 20 to 30% too narrow, by our tests.", "r²SCAN can choose the wrong magnetic order, or give one to a crystal that really has none."], "structure": {"cell": {"a": 13.849, "b": 3.964, "c": 14.897, "beta": 111.55}, "sites": [["Tl", "2a", 0, 0, 0], ["Tl", "2a", 0.3668, 0, 0.5767], ["Cu", "2a", 0.3907, 0, 0.7858], ["Cu", "2a", 0.5931, 0, 0.252], ["Cu", "2a", 0.6495, 0, 0.6249], ["Cu", "2a", 0.7153, 0, 0.9946], ["Cu", "2a", 0.7918, 0, 0.3351], ["Cm", "2a", 0.0454, 0, 0.4112], ["Cm", "2a", 0.1743, 0, 0.8016], ["Cm", "2a", 0.3397, 0, 0.1787], ["S", "2a", 0.0622, 0, 0.6009], ["S", "2a", 0.3072, 0, 0.9889], ["S", "2a", 0.388, 0, 0.3775], ["S", "2a", 0.5656, 0, 0.8504], ["S", "2a", 0.6869, 0, 0.427], ["S", "2a", 0.6961, 0, 0.1556], ["S", "2a", 0.8027, 0, 0.7561], ["S", "2a", 0.9962, 0, 0.213]], "relaxed_in": "r²SCAN", "before_relaxation": {"source": "a guess, made by putting other elements into another crystal's structure, with its cell estimated from like compounds, by learned potentials and a fit to DFT's volumes", "space_group": "Cm", "cell": {"a": 14.083, "b": 3.989, "c": 14.776, "beta": 111.16}, "sites": [["Tl", "2a", 0, 0, 0], ["Tl", "2a", 0.3722, 0, 0.5835], ["Cu", "2a", 0.3914, 0, 0.7899], ["Cu", "2a", 0.5891, 0, 0.2531], ["Cu", "2a", 0.6558, 0, 0.6128], ["Cu", "2a", 0.7133, 0, 0.9939], ["Cu", "2a", 0.7863, 0, 0.3398], ["Cm", "2a", 0.039, 0, 0.4128], ["Cm", "2a", 0.1747, 0, 0.8002], ["Cm", "2a", 0.3373, 0, 0.1798], ["S", "2a", 0.0632, 0, 0.6036], ["S", "2a", 0.3061, 0, 0.9886], ["S", "2a", 0.3841, 0, 0.3798], ["S", "2a", 0.5656, 0, 0.8485], ["S", "2a", 0.6803, 0, 0.4343], ["S", "2a", 0.6958, 0, 0.1589], ["S", "2a", 0.8018, 0, 0.7547], ["S", "2a", 0.9919, 0, 0.2138]]}}, "values": {"formation_energy_eV_per_atom": -1.14, "energy_above_hull_meV_per_atom": 2, "cohesive_energy_eV_per_atom": 4.4, "band_gap_eV": 1.45, "gap_is_direct": false, "least_direct_gap_eV": 1.67, "density_g_per_cm3": 7.53, "volume_Å3_per_atom": 21.13, "magnetic_order": "antiferromagnetic", "kind_of_order_is_decided_in_this_method": true, "net_moment_μB_per_formula_unit": 0.0, "formation_energy_with_spin_orbit_eV_per_atom": -1.114, "band_gap_with_spin_orbit_eV": 1.38, "dimensions_of_bonding": 3, "is_polar": true, "nearest_neighbours_Å": {"Cu–S": 2.25, "Cm–S": 2.69, "Tl–Cu": 3.01, "Tl–S": 3.09}, "neighbours": {"Tl1": "8 S at 3.19 to 3.66 Å and 4 Cu (2 at 3.59 and 2 at 3.61 Å) [1 more S at 4.32 Å]", "Tl2": "1 Cu at 3.01 Å and 5 S (1 at 3.09, 2 at 3.27 and 2 at 3.32 Å) [2 more S at 3.69 Å]", "Cu1": "3 S (1 at 2.25 and 2 at 2.28 Å), 3 Tl (1 at 3.01 and 2 at 3.59 Å) and 1 Cm at 3.09 Å [CuS₃ trigonal plane]", "Cu2 and Cu5": "4 S at 2.33 to 2.51 Å and 1 Cu at 2.57 Å [CuS₄ tetrahedron, angles 105 to 116°]", "Cu3": "4 S (2 at 2.28, 1 at 2.30 and 1 at 3.17 Å) [CuS₄, with angles of 96, 112, 114 and 121°]", "Cu4": "4 S (2 at 2.37, 1 at 2.38 and 1 at 2.51 Å), 4 Cm (2 at 3.31 and 2 at 3.36 Å) and 2 Tl at 3.61 Å [CuS₄ tetrahedron, angles 106 to 120°]", "Cm1 and Cm3": "6 S at 2.69 to 2.85 Å [CmS₆ octahedron, angles 87 to 97°]", "Cm2": "6 S at 2.72 to 2.90 Å and 1 Cu at 3.09 Å [CmS₆ octahedron, angles 84 to 98°]", "S1 and S2": "2 Cu at 2.28 to 2.37 Å (113 to 121° apart), 2 Cm at 2.69 to 2.82 Å and 2 Tl at 3.27 to 3.28 Å", "S3 and S8": "2 Cu at 2.34 Å (115 to 116° apart), 3 Cm at 2.78 to 2.85 Å and 1 Tl at 3.09 to 3.19 Å", "S4": "2 Cu at 2.25 and 2.38 Å (146° apart), 2 Cm at 2.74 Å and 2 Tl at 3.35 Å", "S5": "3 Cu (1 at 2.33, 1 at 2.45 and 1 at 3.17 Å), 2 Cm at 2.74 Å and 2 Tl at 3.32 Å", "S6": "3 Cu (1 at 2.37 and 2 at 2.51 Å), 2 Cm at 2.74 Å and 2 Tl at 3.47 Å", "S7": "3 Cu (2 at 2.28 and 1 at 2.30 Å), 2 Cm at 2.90 Å and 3 Tl (1 at 3.66 and 2 at 3.69 Å)"}, "shortest_distances_of_other_pairs_Å": {"Tl–Tl": 3.96, "Cm–Cm": 3.96}, "lowest_mixture_of_other_formulas": [{"formula": "CuCmS2", "space_group": "P2_1/c", "share_of_atoms": 0.667, "formation_energy_eV_per_atom": -1.534, "structure_is_by_analogy": true}, {"formula": "TlCuS", "space_group": "Pnma", "share_of_atoms": 0.333, "formation_energy_eV_per_atom": -0.359, "structure_is_by_analogy": true}], "energy_above_that_mixture_meV_per_atom": 2}, "notes_on_the_results": {"notes": ["Through its 8 S, Tl1 shares faces with 2 Tl, edges with 7 Cu and 6 Cm, and corners with 5 Cu and 5 Cm. Through its 5 S, Tl2 shares edges with 2 Tl, 3 Cu and 3 Cm, and corners with 6 Cu and 5 Cm. Through its 3 to 4 S, each Cu shares edges with 1 to 3 Tl, 0 to 1 Cu and 1 to 4 Cm, and corners with 0 to 5 Tl, 4 to 6 Cu (Cu–S–Cu 113 to 153°) and 0 to 4 Cm. Through their 6 S, Cm1 and Cm3 each share edges with 3 Tl, 5 Cu and 4 Cm, and corners with 3 Tl, 4 Cu and 1 Cm (Cm–S–Cm 150 to 154°). Through its 6 S, Cm2 shares edges with 3 Tl, 5 Cu and 2 Cm, and corners with 4 Tl, 4 Cu and 2 Cm (Cm–S–Cm 150 to 154°).", "The formation energy is relative to hcp Tl, fcc Cu, antiferromagnetic distorted double hcp Cm and orthorhombic S₈.", "The relaxed crystal is itself among the listed phases, one built by analogy with a form of Tl₂Er₃Cu₅S₈."]}, "run_times": {"relaxation_and_ground_state": ["r²SCAN single point, 6 runs (18 atoms, 36 k-points, spin-polarised): from 58 s (light settings) to 83 s on 4 vCPUs (AMD EPYC), summing to 6.5 min.", "r²SCAN single point, 21 runs (spin-polarised, light settings): from 32 s (36 atoms, 18 k-points) to 7.2 min (36 atoms, 20 k-points) on 16 vCPUs, summing to 27 min.", "r²SCAN relaxation, 5 runs (spin-polarised): from 2.0 min (18 atoms, 144 k-points, 2 steps) to 13 min (36 atoms, 72 k-points, 4 steps) on 16 vCPUs (AMD EPYC), summing to 23 min.", "r²SCAN single point with band energies, 3 runs (36 atoms, spin-polarised): from 88 s (12 k-points, bands at 15 k-points) to 17 min (72 k-points, bands at 29 k-points) on 16 vCPUs, summing to 31 min.", "r²SCAN+SOC single point with band energies (36 atoms, 12 k-points, bands at 15 k-points): 50 min on 16 vCPUs (Intel Xeon).", "Together these used 35 vCPU-hours."]}}